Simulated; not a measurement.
{"formula": "BaCuSF", "space_group": "P4/nmm", "property": "doping limits", "method": {"name": "r²SCAN supercells of the charged native defects, at one k-point, corrected for their size, and set against HSE06's band edges", "program": "VASP 6.6.1, with our DFT code for the band edges and the permittivity, and pydefect 0.10.1 for the correction", "known_error": "Where two crystals' limits differed by 0.75 eV or more, the one with the lower value had reached the higher measured carrier density in 26 of 26 p-type pairs, mostly against three oxides, and 36 of 47 n-type ones, and in wide gaps the limits can be too hopeful by 0.7 eV or more."}, "notes": ["The limits are from vacancies of Ba, Cu, S and F; interstitial Ba, Cu, S and F; the antisites F on S, F on Ba, F on Cu, S on Ba, S on Cu, Ba on F, Ba on S, Ba on Cu, Cu on F, Cu on S, S on F and Cu on Ba. Net charges are in brackets, with any spin. With its electrons paired, each is taken at its usual charges, or, if it has none, at growing charges of both signs, up to one that is too great for it, and beyond 4 only as far as its ions' full charges lead. Unpaired electrons are tried where one of those states has a level for them. A listed state needn't be the defect's stable one anywhere in the gap, and at a high charge may include carriers that the host traps beside it. The supercell has 64 atoms, and its images lie 11.6 Å apart. There, at one mean-value k-point, away from Γ, VASP relaxed 103 defect structures with PBEsol, and then, with r²SCAN, each defect's best at each charge that it held. A relaxation stops, often at its first step in the second functional, once it is predicted to gain under 4 meV more in the first or 8 meV in the second, and that gain is counted. One that runs out of steps may have up to 50 meV left. The size correction (after Kumagai and Oba) uses a static permittivity of 12.2 to 14.0 by axis.", "A limit is the Fermi level at which the first of these native defects costs nothing, and says nothing of whether a dopant dissolves or is shallow. The growth may be as rich in F as the element is at 0 K, and isn't limited by the hot gas.", "Aligned by the mean electrostatic potential, HSE06's valence-band top lies 0.70 eV below r²SCAN's, and its conduction-band bottom 0.18 eV above r²SCAN's, whose gap is 1.87 eV with the supercell's settings. HSE06 can make a gap this wide too narrow, and both limits too hopeful. In our tests the limits were up to 0.7 eV too hopeful in main-group oxides and nitrides, and the gaps fell shortest in salts, while those of titanates and a tantalate were about right. The chemical potentials are bounded by the crystal's competing phases, calculated in our DFT code with r²SCAN at 0 K. Any lower form of its own formula is ignored.", "The remaining notes are on the crystal's structure and ground state.", "r²SCAN puts Cu's and Ag's filled d levels too high, so such a compound's gap is typically 0.6 to 1.1 eV too narrow, and can close."], "values": {"host_band_gap_eV": 2.76, "p_type_limit_above_valence_band_eV": -0.56, "n_type_limit_below_conduction_band_eV": 1.86, "growth_for_these_limits": "the best for each doping"}, "structure": {"origin_choice": 2, "cell": {"a": 4.092, "c": 9.071}, "sites": [["Ba", "2c", 0.25, 0.25, 0.3209], ["Cu", "2a", 0.75, 0.25, 0], ["S", "2c", 0.25, 0.25, 0.8568], ["F", "2b", 0.75, 0.25, 0.5]], "relaxed_in": "r²SCAN", "starting_structure": "a calculated one from the Materials Project"}, "ground_state": {"method": "r²SCAN", "program": "our DFT code", "energy_above_hull_meV_per_atom": 0, "magnetic_order": "none"}, "notes_on_the_results": {"notes": ["p-type limit: −0.56 eV, counted from the valence-band top into the gap, and so inside the band. Only with the Fermi level there would the F vacancy (+) cost nothing. In a gap this wide, the error in that edge leaves it open whether p-type doping is hindered. This is in the growth that favours p-type doping most, with chemical potentials, counted from the elements at 0 K, of −4.37 eV for Ba, −0.18 eV for Cu, −0.49 eV for S and −4.09 eV for F, in equilibrium with solid BaF₂ from the Materials Project, solid BaS from the Materials Project and solid BaCu₃S₃ from Alexandria. The limit depends on how stable solid BaCu₃S₃ really is, for which only a predicted structure was used.", "In that growth, with the Fermi level at the valence-band top, the formation energies, in the order in which the donors would pin it, are 0.56 eV for the F vacancy (+), 1.22 eV for the S vacancy (2+), 0.75 eV for F on S (+), 2.50 eV for Cu on F (2+), 5.93 eV for Ba on S (4+), 5.27 eV for Ba on F (3+), 1.88 eV for interstitial Cu (+), 2.20 eV for Cu on S (+), 6.62 eV for Ba on S (3+, spin 1/2), 2.30 eV for the S vacancy (+, spin 1/2), 5.87 eV for interstitial Ba (2+), 3.44 eV for Ba on Cu (+), 6.96 eV for Ba on S (2+), 7.04 eV for Ba on F (2+, spin 1/2), 3.82 eV for Cu on F (+, spin 1/2), 7.92 eV for interstitial Ba (+, spin 1/2), 8.80 eV for Ba on S (+, spin 1/2) and 9.60 eV for Ba on F (+, spin 1). Around the F vacancy (+), its 4 nearest Ba (at first 2.61 Å away) move about 0.15 Å outwards, and its 4 nearest F (at first 2.89 Å away) move about 0.2 Å inwards.", "n-type limit: 1.86 eV, counted from the conduction-band bottom into the gap. With the Fermi level there, the Cu vacancy (−) costs nothing. This is in the growth that favours n-type doping most, with chemical potentials, counted from the elements at 0 K, of −4.37 eV for Ba, 0.00 eV for Cu, −0.67 eV for S and −4.09 eV for F, in equilibrium with elemental Cu, solid BaF₂ from the Materials Project and solid BaCu₃S₃ from Alexandria.", "In that growth, with the Fermi level at the conduction-band bottom, the formation energies, in the order in which the acceptors would pin it, are −1.86 eV for the Cu vacancy (−), −2.73 eV for the Ba vacancy (2−), −3.59 eV for S on Ba (4−), −1.67 eV for S on Ba (2−), −2.38 eV for F on Ba (3−), −2.29 eV for S on Ba (3−, spin 1/2), −0.76 eV for interstitial F (−), −1.33 eV for F on Cu (2−), −0.07 eV for Cu on Ba (−), 0.64 eV for interstitial S (2−), 0.85 eV for S on F (−), 2.97 eV for Cu on S (3−), 2.71 eV for Cu on S (2−, spin 1/2), 1.52 eV for interstitial S (−, spin 1/2), 2.53 eV for Cu on S (−), 2.83 eV for the S vacancy (−, spin 1/2), 11.61 eV for Ba on S (4−), 11.05 eV for Ba on S (3−, spin 1/2), 10.47 eV for Ba on S (2−, spin 1), 10.42 eV for Ba on S (−, spin 1/2) and 12.66 eV for Ba on F (−). Where a defect costs more at a greater charge, by these energies it never takes that charge with the Fermi level in the gap. For a lower form of S on Ba (4−) and Ba on F (3−) there is only a rough estimate from PBEsol, by which each would pin the Fermi level later. Around the Cu vacancy (−), its 4 nearest S (at first 2.42 Å away) move about 0.1 Å outwards, and its 4 nearest Cu (at first 2.89 Å away) move by under 0.05 Å on average.", "Interstitial F (+), F on Ba (+), F on Cu (2+), F on Cu (+), S on Ba (2+), S on Ba (+), S on Cu (3+), S on Cu (+), S on Cu (2+), Cu on F (4+), Cu on F (3+), Cu on S (3+), Cu on S (2+) and F on Ba (−) are left out, since each doesn't hold that charge here, and takes electrons from the valence band or from distant atoms. The F vacancy (−), the S vacancy (2−), F on Cu (4−), F on Cu (3−), Cu on F (2−) and Cu on F (−) are left out, since each doesn't hold that charge here, and gives electrons to the conduction band or to distant atoms. Whether a defect holds a charge was tested only in PBEsol or r²SCAN, so a state that is left out might be held with the Fermi level between r²SCAN's band edge and HSE06's. The p-type limit lies beyond r²SCAN's own band edge, so such a state could pin the Fermi level sooner. A hole or an electron in a wide orbital that is made of a band's own states is taken to move with that band's edge from r²SCAN to HSE06. The formation energies above include that change, which is 0.18 eV for Ba on F (+, spin 1), 0.18 eV for the S vacancy (−, spin 1/2), 0.37 eV for Ba on F (−) and 0.18 eV for Ba on S (3−, spin 1/2)."]}, "run_times": {"this_property": ["Our DFT code, r²SCAN single point (8 atoms, 64 k-points): 16 s on 4 vCPUs (AMD EPYC 7R43).", "Our DFT code, HSE06 single point (8 atoms, 64 k-points): 10 s on 16 vCPUs (AMD EPYC).", "Our DFT code, r²SCAN single point with band energies (8 atoms, 128 k-points, bands at 4 k-points): 4 s on 4 vCPUs (AMD EPYC 9R45).", "Our DFT code, r²SCAN DFPT Γ-point phonons, permittivity and Born charges with their ground state (8 atoms, 100 k-points, further k-points of its own for the field's response): 63 s on 4 vCPUs (Intel Xeon 6975P-C).", "pydefect, finite-size charge corrections, 147 runs: 1 to 3 s each on 4 vCPUs (AMD EPYC), summing to 5.1 min.", "Its runs, timed or not, include those on the perfect crystal, and any on an element, but not those behind its hull of competing phases."]}}